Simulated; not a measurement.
{"formula": "Mn2PdO6", "space_group": "C2/m", "property": "relaxed structure and formation energy", "method": {"name": "r²SCAN+U+rVV10 (U = 1.7 eV on Mn)", "program": "dft", "known_error": "On oxides and halides with a U in our tests, it missed measured formation enthalpies by 0.03 eV per atom and volumes by 2% on average. Its competing phases and elements may have used any of our builds. Put on one zero, their energies agreed within 0.13 meV per atom in nine of ten, but about one magnetic run in fifty ended in another state."}, "notes": ["A learned potential took the relaxation's first steps, and DFT finished it. No distortion of lower symmetry was looked for, except any that an order of spins or orbitals brings, so the crystal may be unstable against one.", "The hull is built from a list of measured and predicted phases of these elements, in the same method. Most of those were relaxed by a learned potential and then loosely by DFT, which in a few left the potential's cell as it was.", "The energies of the metals with a U, and of O₂, F₂ and Cl₂, each have a shift that is fitted to measured formation enthalpies.", "A label such as O1 counts that element's sites, in the structure's order.", "The formation energy is relative to Mn's fitted energy, fcc Pd (ferromagnetic in r²SCAN+rVV10, unlike the real metal; the moments lower that metal by about 10 meV per Pd atom) and O₂'s fitted energy.", "Our list of phases has no other structure of this formula, so none was compared.", "Its gap is called direct or indirect in the zone of the magnetic cell, which is twice as large as the crystal's primitive cell and folds its bands.", "In our tests on oxides, the gap in r²SCAN with a U missed measured ones by 0.5 eV on average, and was about as often too wide as too narrow.", "r²SCAN+U+rVV10 can choose the wrong magnetic order, or give one to a crystal that really has none."], "structure": {"cell": {"a": 12.155, "b": 2.918, "c": 5.533, "beta": 98.15}, "sites": [["Mn", "4i", 0.331, 0, 0.6625], ["Pd", "2a", 0, 0, 0], ["O", "4i", 0.1646, 0, 0.1114], ["O", "4i", 0.1748, 0, 0.5642], ["O", "4i", 0.4887, 0, 0.7531]], "relaxed_in": "r²SCAN+U+rVV10 (U = 1.7 eV on Mn)", "before_relaxation": {"source": "a calculated one from the Alexandria database", "space_group": "C2/m", "cell": {"a": 13.251, "b": 2.984, "c": 6.103, "beta": 104.89}, "sites": [["Mn", "4i", 0.3311, 0, 0.6632], ["Pd", "2a", 0, 0, 0], ["O", "4i", 0.1586, 0, 0.1243], ["O", "4i", 0.1804, 0, 0.5495], ["O", "4i", 0.4834, 0, 0.7691]]}}, "values": {"formation_energy_eV_per_atom": -1.338, "energy_above_hull_meV_per_atom": 75, "band_gap_eV": 1.85, "gap_is_direct": false, "least_direct_gap_eV": 1.88, "density_g_per_cm3": 5.34, "volume_Å3_per_atom": 10.79, "magnetic_order": "antiferromagnetic", "kind_of_order_is_decided_in_this_method": true, "net_moment_μB_per_formula_unit": 0.0, "dimensions_of_bonding": 2, "is_polar": false, "nearest_neighbours_Å": {"Mn–O": 1.9, "Pd–O": 1.99}, "neighbours": {"Mn": "6 O (1 at 1.90, 1 at 1.91 and 4 at 1.92 Å) [MnO₆ octahedron, angles 81 to 99°]", "Pd": "6 O (4 at 1.99 and 2 at 2.01 Å) [PdO₆ octahedron, angles 80 to 100°]", "O1": "2 Mn at 1.92 Å and 1 Pd at 2.01 Å", "O2": "3 Mn (1 at 1.90 and 2 at 1.92 Å)", "O3": "1 Mn at 1.91 Å and 2 Pd at 1.99 Å"}, "shortest_distances_of_other_pairs_Å": {"Mn–Mn": 2.87, "Pd–Pd": 2.92, "Mn–Pd": 2.96}, "lowest_mixture_of_other_formulas": [{"formula": "MnO2", "space_group": "P4_2/mnm", "share_of_atoms": 0.667, "formation_energy_eV_per_atom": -1.849, "structure_is_from": "the Materials Project"}, {"formula": "PdO2", "space_group": "Pnnm", "share_of_atoms": 0.333, "formation_energy_eV_per_atom": -0.541, "structure_is_by_analogy": true}], "energy_above_that_mixture_meV_per_atom": 75}, "notes_on_the_results": {"notes": ["Through its 6 O, Mn shares edges with 4 Mn and 2 Pd. Through its 6 O, Pd shares edges with 4 Mn and 2 Pd.", "The strongest bonds, judged by their lengths, form layers, and the shortest contact between those is O–O at 2.85 Å.", "Occupations of the d shells' natural orbitals, out of 1 for each spin, with U = 1.7 eV on Mn: Mn, majority 0.99 × 3, 0.52, 0.51 and minority 0.32 × 2, 0.11 × 2, 0.10."]}, "run_times": {"relaxation_and_ground_state": ["The learned potential PET-OMat, first guess at the structure, which DFT may not use (9 atoms): 12 s on 4 vCPUs (AMD EPYC).", "r²SCAN+U+rVV10 single point, 9 runs: from 8 s (9 atoms, 96 k-points, light settings) to 17 s (18 atoms, 48 k-points, spin-polarised, light settings) on 4 vCPUs (AMD EPYC), summing to 1.8 min.", "r²SCAN+U+rVV10 single point, 14 runs (spin-polarised, light settings): from 5 s (18 atoms, 54 k-points) to 20 s (18 atoms, 144 k-points) on 16 vCPUs, summing to 1.9 min.", "r²SCAN+U+rVV10 relaxation, 5 runs (spin-polarised): from 6 s (9 atoms, 96 k-points, 3 steps) to 28 s (18 atoms, 240 k-points, 4 steps) on 16 vCPUs (AMD EPYC), summing to 74 s.", "r²SCAN+U+rVV10 single point with band energies, 3 runs (18 atoms, 240 k-points, spin-polarised): from 19 s (bands at 22 k-points) to 28 s (bands at 110 k-points) on 16 vCPUs (AMD EPYC), summing to 68 s.", "Together these used 77 vCPU-minutes."]}}